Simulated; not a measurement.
{"formula": "BaSnSi3O9", "space_group": "P-6c2", "property": "barrier to an ion's migration", "of": {"ion": "Ba", "charge": 2, "mechanism": "vacancy", "path": "the easiest"}, "method": {"name": "r²SCAN in a supercell, on paths from nudged elastic bands in the learned potential PET-MAD", "program": "The DFT code, with UPET 0.3.1 and ASE 3.30 for the paths", "known_error": "For doubly charged ions in crystals without moments we have compared only four barriers with measurements, which plain r²SCAN missed by 0.1 to 0.3 eV, three of them too low."}, "notes": ["The barrier is the least energy, above the lowest form of one isolated vacancy, at which the hops that were found join into an endless path. The energy to make the vacancy, its binding to other defects, and zero-point motion are left out.", "The supercell has 84 atoms and repeats every 9.9 Å, with the crystal's lattice held. The vacancy is made by removing Ba²⁺, against a uniform background charge, so no polaron goes with it.", "The potential's own figures come from structures that the learned potential PET-MAD relaxed and DFT didn't. The potential was trained on r²SCAN, and has no notion of charge.", "Within one search, any second potential only recalculates the energies, with no atom moved, and its figures aren't given here.", "The search follows a limited number of forms and hops, and can miss a lower path.", "Fixed settings of the search for hops, unless a run says otherwise: BFGS relaxes the defect's forms to 0.015 eV/Å or for 150 steps, whichever comes first. Each hop is first relaxed halfway along, in up to 5 of the roomiest ways past the atoms in between. Only hops that may bear on a barrier, and a few more, get a band, by one of those ways. Another way gets one only if its middle lies below that band's top, so a lower way can be missed. A band starts with 5 to 9 images between its ends, and has springs of 1 eV/Å² and the improved tangent. FIRE moves it to 0.3 eV/Å or for 25 steps, and then, with its top image climbing and looser limits for the others, to 0.04 eV/Å or for 80 steps. A band that passes a resting place is split there. A top image that hasn't settled is then moved on its own, by BFGS. A hop is given up if its ends relax to other places, if over 0.12 eV/Å is left on its top image, or if an atom jumps over 2.2 Å between images. In a larger cell BFGS relaxes each form and saddle to 0.01 eV/Å or for 110 steps, with a saddle kept from moving along its unstable mode, or along its band if none is found. It counts as lost there if its fastest atom's distance to one of its 4 nearest neighbours changes by over 0.3 Å. Any band still running 120 minutes into the search is stopped, and so is any relaxation at 180 minutes.", "Fixed settings of the denser bands in PET-MAD: up to 12 hops that still have no saddle, and may decide the easiest path or the barrier that was asked for, get such bands from two starts, and keep the lower. Those have 7 to 35 images between their ends, whatever number the run has set, and springs of 5 eV/Å². FIRE moves them whole for up to 250 steps, and only then do their top images climb, by BFGS. They are given up 220 minutes into the search, and in this potential the search's other two limits on time are 180 minutes longer than usual.", "Fixed settings of DFT's correction of a hop: it takes up to 10 quasi-Newton steps, which start from the potential's force constants and move no atom over 0.2 Å. They end once the next is predicted to change the energy by under 0.02 eV, or 0.06 after the last that is allowed, and that change is added. A saddle whose first forces reach 0.15 eV/Å (rms) is also tested by a step off it, if any step is left.", "The values leave out spin–orbit coupling.", "The remaining notes are on the crystal's structure and ground state.", "The gap in r²SCAN is typically 20 to 30% too narrow, by our tests."], "caution": "Some of these results are doubtful; see the notes after them.", "values": {"barrier_eV": 1.66, "path_crosses_the_crystal": "along c", "hops_calculated_in_DFT": [{"between": "two Ba sites", "length_Å": 4.94, "direction": "along c", "saddle_above_the_lowest_form_eV": 1.66}], "neighbours_of_the_moving_ion": {"at_the_limiting_saddle": "9 O at 2.65 to 2.90 Å and 3 Si at 3.05 Å", "nearest_other_atom_there": "Si at 4.00 Å", "nearest_O_there_had_they_not_moved": "2.48 to 2.87 Å", "nearest_O_when_it_is_on_its_lattice_site": "6 at 2.77 Å"}, "by_the_learned_potential_alone": {"barrier_without_size_correction_eV": null, "energies_along_the_limiting_hop_without_size_correction_eV": [0.01, 0.18, 0.66, 1.3, 1.69, 1.78, 1.65, 1.24, 0.61, 0.16, 0.0], "limiting_hop_bows_by_Å": 0.0}}, "structure": {"cell": {"a": 6.753, "c": 9.888}, "sites": [["Ba", "2a", 0, 0, 0], ["Sn", "2c", "1/3", "2/3", 0], ["Si", "6k", 0.4479, 0.0503, 0.25], ["O", "6k", 0.4173, 0.2774, 0.25], ["O", "12l", 0.0873, 0.41, 0.1144]], "relaxed_in": "r²SCAN", "starting_structure": "a measured one from the Crystallography Open Database"}, "ground_state": {"method": "r²SCAN", "program": "dft", "energy_above_hull_meV_per_atom": 0, "magnetic_order": "none"}, "notes_on_the_results": {"notes": ["The barrier isn't corrected for the strain between the defect and its periodic copies, which is often worth 0.1 eV. The potential's correction, from a cell of 252 atoms (15.3 Å), wasn't applied, since its energies shift there against each other by up to 0.36 eV, which is more than strain would explain, so the cell's size may matter more than usual. With the larger cell's energies, the potential's own barrier would go from 1.78 to 1.42 eV. No elastic band was run there, and its forms and saddles were only relaxed again, so one of them may have turned into another. By a sum over point charges, the charge's interaction with its copies makes the barrier too high by about 2.6 eV divided by the static permittivity, which wasn't calculated.", "On the potential's vacancy and saddle, r²SCAN found forces of 0.18 eV/Å (rms). Relaxing them in r²SCAN moved atoms by up to 0.06 Å. That took 1 step for the vacancy and 1 step for the saddle.", "Of 2 candidate hops, the potential has a finished band for each. With no correction for the cell's size, it has the limiting hop's top at 1.78 eV. The lowest hop that this calculation left to the potential is one of 6.75 Å along a, with its top at 3.27 eV.", "Joining hops into one network in all three directions takes 3.23 eV, by a calculation that rests partly on structures which only the potential relaxed. The search tries no hop longer than 7.4 Å, and the 3.23 eV hop is nearly that long, so it may have missed a lower path.", "The potential's own barrier has no value, since the top of a hop that may decide the barrier changes from 1.78 to 1.42 eV between supercells of 84 and 252 atoms. Taken as they stand, its energies give 1.78 eV in this supercell."]}, "run_times": {"this_property": ["The learned potential PET-MAD, relaxations and nudged elastic bands for a vacancy's hops, then single points of the smaller cell in PET-OMat (83 atoms, at least 2 paths, minima and saddles relaxed again with 251 atoms): 12 min on 16 vCPUs (AMD EPYC).", "The learned potential PET-MAD, finite-difference Hessian to precondition DFT's steps, 2 runs (83 atoms): 1.7 to 1.8 min each on 4 vCPUs (AMD EPYC).", "r²SCAN single point, 5 runs (83 atoms, 1 k-point, charged cell): 28 to 31 s each on 4 vCPUs (AMD EPYC), summing to 2.4 min.", "Together these used 3.6 vCPU-hours."]}}